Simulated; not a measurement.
{"formula": "Mg6Rh5Ag", "space_group": "Cmmm", "property": "electric field gradients and quadrupole couplings", "method": {"name": "r²SCAN", "program": "dft", "known_error": "In our tests on 74 crystals, 83 quadrupole couplings of various elements lay typically 10% from the measured ones, and within 25% four times in five, though small ones can be far off."}, "notes": ["The gradients are for atoms at rest. Vzz is the tensor's principal value of largest size. A coupling is the size of eQVzz/h, for the isotope's tabulated quadrupole moment Q (Stone, IAEA, INDC(NDS)-0833, 2021). A site's number counts its element's sites in the structure's order."], "caution": "Some of these results are doubtful; see the notes after them.", "values": {"sites": {"Mg1": {"Vzz_1e21_V_per_m2": 0.53, "asymmetry": 0.44, "Vzz_axis": "along a", "isotope": "25Mg", "quadrupole_coupling_size_MHz": 2.53, "highest_NQR_line_MHz": 0.732}, "Mg2": {"Vzz_1e21_V_per_m2": 0.36, "asymmetry": 0.39, "Vzz_axis": "along its bonds to Ag and Rh", "isotope": "25Mg", "quadrupole_coupling_size_MHz": 1.75, "highest_NQR_line_MHz": 0.51}, "Rh1": {"Vzz_1e21_V_per_m2": 3.09, "asymmetry": 0.24}, "Rh2": {"Vzz_1e21_V_per_m2": 0.63, "asymmetry": 0.71}, "Rh3": {"Vzz_1e21_V_per_m2": -1.34, "asymmetry": 0.09}, "Ag": {"Vzz_1e21_V_per_m2": -1.62, "asymmetry": 0.86}}}, "structure": {"cell": {"a": 4.393, "b": 13.183, "c": 6.273}, "sites": [["Mg", "4k", 0, 0, 0.2388], ["Mg", "8n", 0, 0.3287, 0.2447], ["Rh", "2b", 0.5, 0, 0], ["Rh", "4i", 0, 0.1649, 0], ["Rh", "4j", 0, 0.1632, 0.5], ["Ag", "2c", 0.5, 0, 0.5]], "relaxed_in": "r²SCAN", "starting_structure": "a calculated one from the Alexandria database"}, "ground_state": {"method": "r²SCAN", "program": "dft", "energy_above_hull_meV_per_atom": 0, "magnetic_order": "none"}, "notes_on_the_results": {"notes": ["At Rh1, Rh2, Rh3 and Ag, a coarser mesh of k-points may change the gradient by up to a quarter, or by 0.04 × 10²¹ V/m² where it is small.", "Where the asymmetry is near 1, Vzz's sign and axis say little."]}, "run_times": {"this_property": ["r²SCAN single point with electric field gradients (12 atoms, 1,050 k-points): 16 s on 16 vCPUs (AMD EPYC).", "r²SCAN single point with electric field gradients (12 atoms, 480 k-points): 32 s on 4 vCPUs (AMD EPYC).", "Together these used 6.4 vCPU-minutes."]}}